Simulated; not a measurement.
{"formula": "Pu2Rh3Ga", "space_group": "R-3m", "property": "relaxed structure and formation energy", "method": {"name": "r²SCAN", "program": "dft", "known_error": "On compounds of Pa to Cm in our tests, with or without rVV10, it missed over 50 measured formation enthalpies by 0.07 to 0.08 eV per atom and 147 volumes by 2.2% on average."}, "notes": ["A learned potential took the relaxation's first steps, and DFT finished it. No distortion of lower symmetry was looked for, except any that an order of spins or orbitals brings, so the crystal may be unstable against one.", "The values with spin–orbit coupling rest on a further run, with no atom moved and the spins started along c. All the others leave it out. With Pa to Cm we haven't tested the coupling's effect on the formation energy against measurement, and it can differ much between functionals and between programs.", "The hull is built from a list of measured and predicted phases of these elements, in the same method. Most of those were relaxed by a learned potential and then loosely by DFT, which in a few left the potential's cell as it was.", "In our tests the cohesive energies of 22 transition metals missed by 0.4 eV per atom on average, and a compound carries its elements' errors in proportion.", "In our tests the cohesive energies of Th to Cm missed by up to 1 eV per atom.", "The density takes Pu's mass number as 244.", "The states at the Fermi level are averaged over about 0.1 eV.", "Our list of phases has no other structure of this formula, so none was compared.", "A partly filled 5f shell has several states in r²SCAN, and a calculation can end in one that is up to 0.1 eV per atom above the lowest, with another gap and another ranking of the magnetic orders. In our tests, r²SCAN's volumes for metals with moments on plutonium ran from 6% too small to 10% too large.", "The moments on plutonium are the spins alone, without the orbital moment, which opposes the spin and is usually as large or larger. The real moments on plutonium, and their order, may be quite different, and in many such metals they vanish. With five 5f electrons plutonium's real moment is about 1 μB at most, and with six it is zero, so a larger spin here doesn't mean a larger real moment.", "Plutonium has no stable isotope, so this crystal is radioactive.", "DFT can miss strong correlation in the 5f bands of plutonium, so the real states at the Fermi level may be quite different.", "r²SCAN can give a metal moments that are too large, or that the real one lacks, and can choose the wrong order."], "caution": "Some of these results are doubtful; see the notes after them.", "structure": {"cell": {"a": 5.61, "c": 11.771}, "sites": [["Pu", "6c", 0, 0, 0.3729], ["Rh", "9d", 0.5, 0, 0.5], ["Ga", "3a", 0, 0, 0]], "relaxed_in": "r²SCAN", "before_relaxation": {"source": "a calculated one from the Alexandria database", "space_group": "R-3m", "cell": {"a": 5.588, "c": 11.909}, "sites": [["Pu", "6c", 0, 0, 0.3757], ["Rh", "9d", 0.5, 0, 0.5], ["Ga", "3a", 0, 0, 0]]}}, "values": {"formation_energy_eV_per_atom": -0.8, "energy_above_hull_meV_per_atom": 0, "cohesive_energy_eV_per_atom": 5.07, "band_gap_eV": 0.0, "states_at_fermi_level_per_eV_per_atom": 0.75, "unenhanced_sommerfeld_coefficient_mJ_per_K2_per_mol_of_atoms": 1.76, "density_g_per_cm3": 13.45, "volume_Å3_per_atom": 17.83, "magnetic_order": "ferromagnetic", "kind_of_order_is_decided_in_this_method": false, "net_moment_μB_per_formula_unit": 10.15, "formation_energy_with_spin_orbit_eV_per_atom": -0.812, "band_gap_with_spin_orbit_eV": 0.0, "states_at_fermi_level_with_spin_orbit_per_eV_per_atom": 1.2, "dimensions_of_bonding": 3, "is_polar": false, "nearest_neighbours_Å": {"Rh–Ga": 2.54, "Pu–Rh": 2.92}, "neighbours": {"Pu": "9 Rh (3 at 2.92 and 6 at 3.18 Å), 4 Pu (1 at 2.99 and 3 at 3.37 Å) and 3 Ga at 3.27 Å", "Rh": "2 Ga at 2.54 Å (180° apart), 4 Rh at 2.81 Å and 6 Pu (2 at 2.92 and 4 at 3.18 Å) [icosahedron]", "Ga": "6 Rh at 2.54 Å and 6 Pu at 3.27 Å [icosahedron]"}, "lowest_mixture_of_other_formulas": [{"formula": "Pu2Rh4Ga3", "space_group": "Cmce", "share_of_atoms": 0.5, "formation_energy_eV_per_atom": -0.782, "structure_is_by_analogy": true}, {"formula": "PuRh", "space_group": "Cmcm", "share_of_atoms": 0.333, "formation_energy_eV_per_atom": -0.628, "structure_is_by_analogy": true}, {"formula": "PuRh2", "space_group": "Fd-3m", "share_of_atoms": 0.167, "formation_energy_eV_per_atom": -0.605}], "energy_above_that_mixture_meV_per_atom": -99}, "notes_on_the_results": {"notes": ["Opposed spins lay about as low or lower in the rougher runs, and that order may not have been relaxed in the structure by which parallel spins then gained, so the kind of order isn't decided.", "The formation energy is relative to distorted δ-Pu (not its usual form, antiferromagnetic in r²SCAN, unlike the real metal), fcc Rh and α-Ga.", "A distortion to a lower symmetry strains the crystal by up to 0.3% and shifts atoms by up to 0.02 Å, which is averaged out in the structure that is given.", "Spin–orbit coupling's change in the states at the Fermi level is so large that it may come from a sharp peak in the density of states, and is then unreliable."]}, "run_times": {"relaxation_and_ground_state": ["The learned potential PET-OMat, first guess at the structure, which DFT may not use (6 atoms): 8 s on 4 vCPUs (Intel Xeon).", "r²SCAN single point, 9 runs (spin-polarised): from 21 s (6 atoms, 80 k-points) to 2.5 min (6 atoms, 10×10×10 k-mesh) on 4 vCPUs (Intel Xeon), summing to 9.8 min.", "r²SCAN single point, 13 runs (spin-polarised): from 40 s (12 atoms, 200 k-points, light settings) to 19 min (24 atoms, 432 k-points) on 16 vCPUs, summing to 47 min.", "r²SCAN single point (24 atoms, 108 k-points, spin-polarised, light settings): 16 min on 32 vCPUs (Intel Xeon).", "r²SCAN relaxation, 4 runs (spin-polarised): from 39 s (6 atoms, 500 k-points, 6 steps) to 37 min (24 atoms, 432 k-points, 2 steps) on 16 vCPUs (Intel Xeon), summing to 55 min.", "r²SCAN relaxation (24 atoms, 108 k-points, spin-polarised, 10 steps): 90 min on 32 vCPUs (Intel Xeon).", "r²SCAN relaxation, with its SCF unconverged (24 atoms, 108 k-points, spin-polarised): 8.7 min on 16 vCPUs (Intel Xeon).", "r²SCAN single point with band energies (6 atoms, 810 k-points, bands at 549 k-points, spin-polarised): 1.7 min on 16 vCPUs (Intel Xeon).", "r²SCAN single point with density of states (6 atoms, 175 k-points, 1,400-point k-mesh for the density of states, spin-polarised): 62 s on 16 vCPUs (Intel Xeon).", "r²SCAN+SOC single point with density of states (6 atoms, 175 k-points, 1,400-point k-mesh for the density of states): 7.1 min on 16 vCPUs (Intel Xeon).", "Together these used 89 vCPU-hours."]}}